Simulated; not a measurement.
{"formula": "Ba6Sr2Ni", "space_group": "Fm-3m", "property": "Bader charges", "method": {"name": "r²SCAN, with Bader's analysis of the density", "program": "our DFT code", "known_error": "In our tests on over 100 crystals, our DFT code's and VASP's mean charges of an element differed by 0.01 e in the median, and by about 0.3 e at most, in perchlorates, where our DFT code's match a calculation with all the electrons."}, "notes": ["A Bader charge is not an oxidation state: in a salt it's usually smaller, and in an alloy it also counts how the atoms share the space.", "Our own script averages the atoms' charges, and gives any maximum of the density on a bond between two like atoms of a non-metal or metalloid to those atoms.", "The remaining notes are on the crystal's structure and ground state.", "r²SCAN can give a metal moments that are too large, or that the real one lacks, and can choose the wrong order."], "caution": "Some of these results are doubtful; see the notes after them.", "values": {"mean_charges_e": null}, "structure": {"cell": {"a": 12.738}, "sites": [["Ba", "24e", 0.2421, 0, 0], ["Sr", "8c", 0.25, 0.25, 0.25], ["Ni", "4a", 0, 0, 0]], "relaxed_in": "r²SCAN", "starting_structure": "a calculated one from the Alexandria database"}, "ground_state": {"method": "r²SCAN", "program": "our DFT code", "energy_above_hull_meV_per_atom": 34, "magnetic_order": "ferromagnetic", "kind_of_order_is_decided_in_this_method": false}, "notes_on_the_results": {"notes": ["A run for this analysis departs from the ground state's: a moment differs by 0.77 μB. So one of the two isn't converged, or they are in different states. For that reason its figures, which follow, don't count as the crystal's values.", "Bader charges, in e, as each element's mean: Ba +0.55, Sr −0.78 and Ni −1.76.", "The atoms' regions have mean volumes, in Å³, of: Ba 51.4, Sr 83.8 and Ni 40.5.", "The remaining notes are on the crystal's structure and ground state.", "The magnetic order is undecided, since no order with opposed spins was tried."]}, "run_times": {"this_property": ["Our DFT code, r²SCAN single point with Bader charges, 2 runs (9 atoms, 6×6×6 k-mesh, spin-polarised): 1.9 to 2.7 min each on 4 vCPUs (AMD EPYC)."]}}